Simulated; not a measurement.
{"formula": "Ta4V2C3As3", "space_group": "C2/c", "property": "relaxed structure and formation energy", "method": {"name": "r²SCAN", "program": "dft", "known_error": "On magnetic metals in our tests, it missed measured formation enthalpies by 0.08 eV per atom and volumes by 2% on average. Its competing phases and elements may have used any of our builds. Put on one zero, their energies agreed within 0.13 meV per atom in nine of ten, but about one magnetic run in fifty ended in another state."}, "notes": ["A learned potential took the relaxation's first steps, and DFT finished it. No distortion of lower symmetry was looked for, except any that an order of spins or orbitals brings, so the crystal may be unstable against one.", "The values with spin–orbit coupling rest on a further run, with no atom moved and the spins started along c. All the others leave it out.", "The hull is built from a list of measured and predicted phases of these elements, in the same method. Most of those were relaxed by a learned potential and then loosely by DFT, which in a few left the potential's cell as it was.", "In our tests the cohesive energies of 22 transition metals missed by 0.4 eV per atom on average, and a compound carries its elements' errors in proportion.", "The states at the Fermi level are averaged over about 0.1 eV.", "A label such as Ta1 counts that element's sites, in the structure's order.", "The formation energy is relative to bcc Ta, bcc V, graphite and black As (not its usual form).", "Our list of phases has no other structure of this formula, so none was compared."], "caution": "Some of these results are doubtful; see the notes after them.", "structure": {"cell": {"a": 9.795, "b": 5.654, "c": 12.119, "beta": 105.65}, "sites": [["Ta", "8f", 0.1153, 0.0873, 0.0967], ["Ta", "8f", 0.2196, 0.0812, 0.4033], ["V", "8f", 0.0512, 0.4191, 0.9129], ["C", "4c", 0.25, 0.25, 0], ["C", "8f", 0.0834, 0.2504, 0.5], ["As", "4e", 0, 0.8945, 0.25], ["As", "8f", 0.1555, 0.4277, 0.2504]], "relaxed_in": "r²SCAN", "before_relaxation": {"source": "a calculated one from the Open Quantum Materials Database", "space_group": "C2/c", "cell": {"a": 9.79, "b": 5.645, "c": 12.236, "beta": 105.47}, "sites": [["Ta", "8f", 0.1151, 0.0871, 0.0964], ["Ta", "8f", 0.2196, 0.0813, 0.4035], ["V", "8f", 0.0515, 0.4191, 0.914], ["C", "4c", 0.25, 0.25, 0], ["C", "8f", 0.0834, 0.251, 0.5], ["As", "4e", 0, 0.8936, 0.25], ["As", "8f", 0.1548, 0.4289, 0.2506]]}}, "values": {"formation_energy_eV_per_atom": -0.65, "energy_above_hull_meV_per_atom": 23, "cohesive_energy_eV_per_atom": 6.7, "band_gap_eV": 0.0, "states_at_fermi_level_per_eV_per_atom": 0.45, "unenhanced_sommerfeld_coefficient_mJ_per_K2_per_mol_of_atoms": 1.06, "density_g_per_cm3": 11.17, "volume_Å3_per_atom": 13.47, "magnetic_order": "antiferromagnetic", "kind_of_order_is_decided_in_this_method": true, "net_moment_μB_per_formula_unit": 0.0, "formation_energy_with_spin_orbit_eV_per_atom": -0.647, "band_gap_with_spin_orbit_eV": 0.0, "states_at_fermi_level_with_spin_orbit_per_eV_per_atom": 0.45, "dimensions_of_bonding": 3, "is_polar": false, "nearest_neighbours_Å": {"V–C": 2.12, "Ta–C": 2.19, "V–As": 2.57}, "neighbours": {"Ta1 and Ta2": "3 C at 2.19 to 2.22 Å, 3 As at 2.63 to 2.65 Å, 4 V (1 at 2.85 and 3 at 3.22 to 3.30 Å) and 6 Ta at 2.95 to 3.58 Å [TaC₃As₃ octahedron, angles 79 to 97°]", "V": "3 C (1 at 2.12, 1 at 2.13 and 1 at 2.17 Å), 3 As (1 at 2.57 and 2 at 2.60 Å), 1 V at 2.73 Å and 8 Ta (2 at 2.85 and 6 at 3.22 to 3.30 Å) [VC₃As₃ octahedron, angles 72 to 100°]", "C1": "2 V at 2.17 Å and 4 Ta at 2.19 Å", "C2": "2 V at 2.12 and 2.13 Å and 4 Ta (2 at 2.19 and 2 at 2.22 Å)", "As1 and As2": "2 V at 2.57 to 2.60 Å, 4 Ta at 2.63 to 2.65 Å and 2 As at 3.04 to 3.05 Å"}, "lowest_mixture_of_other_formulas": [{"formula": "Ta6C5", "space_group": "P3_112", "share_of_atoms": 0.458, "formation_energy_eV_per_atom": -0.718, "structure_is_by_analogy": true}, {"formula": "VAs", "space_group": "Cmcm", "share_of_atoms": 0.333, "formation_energy_eV_per_atom": -0.658, "structure_is_from": "the Materials Project"}, {"formula": "TaAs2", "space_group": "C2/m", "share_of_atoms": 0.125, "formation_energy_eV_per_atom": -0.537, "structure_is_from": "the Materials Project"}, {"formula": "TaC", "space_group": "Fm-3m", "share_of_atoms": 0.083, "formation_energy_eV_per_atom": -0.688, "structure_is_from": "the Materials Project"}], "energy_above_that_mixture_meV_per_atom": 23}, "notes_on_the_results": {"notes": ["Through its 3 C and 3 As, each Ta shares a face with 1 Ta, edges with 5 Ta and 4 V, and corners with 5 Ta (Ta–C/As–Ta 132 to 180°) and 4 V. Through its 3 C and 3 As, V shares a face with 1 V, edges with 8 Ta and 1 V, and corners with 8 Ta and 1 V (V–C–V 180°).", "Only some starts reach its moments, and DFT often gives such a metal moments that the real one lacks, so this one's may not be real."]}, "run_times": {"relaxation_and_ground_state": ["The learned potential PET-OMat, first guess at the structure, which DFT may not use (24 atoms): 8 s on 4 vCPUs (Intel Xeon).", "r²SCAN single point, 2 runs (24 atoms, 32 k-points, spin-polarised): 41 to 58 s each on 4 vCPUs (AMD EPYC).", "r²SCAN single point, 14 runs: from 9 s (24 atoms, 144 k-points, light settings) to 92 s (48 atoms, 72 k-points, spin-polarised, light settings) on 16 vCPUs (AMD EPYC), summing to 10 min.", "r²SCAN relaxation, 5 runs (24 atoms): from 26 s (144 k-points, 5 steps) to 2.1 min (144 k-points, spin-polarised, 9 steps) on 16 vCPUs (AMD EPYC), summing to 7.8 min.", "r²SCAN single point with band energies (24 atoms, 288 k-points, bands at 219 k-points, spin-polarised): 2.6 min on 16 vCPUs (AMD EPYC).", "r²SCAN single point with density of states (24 atoms, 64 k-points, 512-point k-mesh for the density of states, spin-polarised): 78 s on 16 vCPUs (AMD EPYC).", "r²SCAN+SOC single point with density of states (24 atoms, 64 k-points, 512-point k-mesh for the density of states): 3.9 min on 16 vCPUs (AMD EPYC).", "Together these used 7.0 vCPU-hours."]}}